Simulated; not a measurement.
{"formula": "K6MnTe4", "space_group": "P6_3mc", "property": "orbital make-up of the electronic states", "method": {"name": "r²SCAN+rVV10, with Löwdin's projections of the states", "program": "our DFT code", "known_error": "In our tests on 61 crystals, our DFT code and VASP agreed within 0.05 eV on a centre and 1 point on a share nine times in ten, but another choice of orbitals often changes a share by 10 to 60% of itself, and typically moves a centre by 0.1 eV, or by 0.3 for an early metal's d and 0.7 for a metal's p."}, "notes": ["Our DFT code projects the states on free atoms' orbitals, made orthogonal by Löwdin's method, and our own script averages over energy, so counts and shares are approximate.", "A shell's centre is the mean energy of the middle 80% of its filled states, over all its element's atoms, and its marks are the means around their 10% and 90% points. Its count includes its share of the bonds, so a formally empty shell has one too.", "Energies are from the valence-band top, and states are counted down to −12 eV, or −17 for K 3p, Te 5s and Te 5p. A shell may have gaps between its marks, so its centre is a mean and needn't be a level. Weight in a distant band can pull a mark far out, and the centre too.", "The shares of the highest filled and the lowest empty state are means over any states that are degenerate with them. Those within 0.3 eV can differ, since a flatter band nearby can outweigh that state.", "These states are calculated without spin–orbit coupling, which would split Te 5p.", "The remaining notes are on the crystal's structure and ground state.", "Without a U, the gap in r²SCAN+rVV10 of a compound with moments on an open d shell can be several times too narrow.", "r²SCAN+rVV10 can choose the wrong magnetic order, or give one to a crystal that really has none."], "caution": "Some of these results are doubtful; see the notes after them.", "values": {"filled_shells": {"K 3p": {"electrons_per_atom": 6.0, "centre_eV": -13.96, "lower_mark_eV": -14.1, "upper_mark_eV": -13.8}, "Mn 3d": {"electrons_per_atom": 5.4, "centre_eV": -2.6, "lower_mark_eV": -2.9, "upper_mark_eV": -0.7}, "Te 5s": {"electrons_per_atom": 1.8, "centre_eV": -9.61, "lower_mark_eV": -9.8, "upper_mark_eV": -9.5}, "Te 5p": {"electrons_per_atom": 5.3, "centre_eV": -1.09, "lower_mark_eV": -2.3, "upper_mark_eV": -0.4}}, "shares_within_0.3_eV_of_the_valence_band_top_percent": {"Te 5p": 80, "Mn 3d": 14, "Te 5s": 1, "the rest": 6}, "shares_within_0.3_eV_of_the_conduction_band_bottom_percent": {"Te 5s": 12, "Mn 3d": 6, "Te 5p": 5, "the rest": 77}, "shares_of_the_highest_filled_state_percent": {"Te 5p": 83, "Mn 3d": 12, "the rest": 4}, "shares_of_the_lowest_empty_state_percent": {"Te 5s": 16, "Te 5p": 2, "the rest": 82}}, "structure": {"cell": {"a": 10.932, "c": 8.241}, "sites": [["K", "6c", 0.1481, 0.8519, 0], ["K", "6c", 0.4767, 0.5233, 0.3123], ["Mn", "2b", "1/3", "2/3", 0.6938], ["Te", "2b", "1/3", "2/3", 0.0299], ["Te", "6c", 0.194, 0.806, 0.5916]], "relaxed_in": "r²SCAN+rVV10", "starting_structure": "a measured one from the Crystallography Open Database"}, "ground_state": {"method": "r²SCAN+rVV10", "program": "our DFT code", "energy_above_hull_meV_per_atom": 0, "magnetic_order": "antiferromagnetic"}, "notes_on_the_results": {"notes": ["The highest energy at which K 3p holds most of the states is −13.78 eV, and the next band begins 3.80 eV above that.", "The rest of the states lies in shells that aren't named, such as most elements' outer s, or in no orbital, as between the atoms. At the conduction-band bottom it is so large that the named shells are a poor description. Most metals' empty p shells aren't projected on, so their neighbours' counts and shares take in part of that weight.", "The remaining notes are on the crystal's structure and ground state.", "The spins lie 7.5 Å or more apart and hardly couple, so they would be paramagnetic at all but the lowest temperatures."]}, "run_times": {"this_property": ["Our DFT code, r²SCAN+rVV10 single point with density of states (22 atoms, 3×3×3 k-mesh, 252-point k-mesh for the density of states, spin-polarised): 3.6 min on 16 vCPUs (AMD EPYC)."]}}